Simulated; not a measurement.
{"formula": "LiCaGaF6", "space_group": "P-31c", "property": "refractive index and optical absorption", "method": {"name": "r²SCAN by independent particles, moved to HSE06's gap, without excitons, local fields, phonons or spin–orbit coupling", "program": "dft", "known_error": "In our tests on 54 crystals with direct gaps over 1.2 eV, it missed the refractive index measured below the gap by 3% on average, while Abbe numbers were about a quarter too high, and absorption near the edge was often only half the measured."}, "notes": ["The onsets rest on HSE06's gap, which is too narrow in such halides, and leave out excitons, which lower a real edge and so take back part of that error. In our tests on five, that gap lay from 1.5 eV under the measured edge of absorption to 0.3 above it.", "The remaining notes are on the crystal's structure and ground state.", "The gap of a halide in r²SCAN is typically 25 to 35% too narrow, by our tests."], "values": {"refractive_index_at_long_wavelengths": 1.42, "electronic_permittivity": 2.03, "refractive_index_at_589_nm": 1.43, "birefringence_at_long_wavelengths": 0.002, "birefringence_at_589_nm": 0.002, "abbe_number": 110, "onset_of_direct_absorption_at_1_per_μm_eV": 9.3, "onset_above_band_gap_eV": 0.14, "onset_of_direct_absorption_at_10_per_μm_eV": 9.73, "direct_absorption_at_589_nm_per_μm": 0, "efficiency_of_an_ideal_solar_cell_0.5_μm_thick_by_direct_absorption_percent": 0.0}, "structure": {"cell": {"a": 5.065, "c": 9.771}, "sites": [["Li", "2c", "1/3", "2/3", 0.25], ["Ca", "2b", 0, 0, 0], ["Ga", "2d", "2/3", "1/3", 0.25], ["F", "12i", 0.017, 0.3665, 0.6407]], "relaxed_in": "r²SCAN", "starting_structure": "a calculated one from the Materials Project"}, "ground_state": {"method": "r²SCAN", "program": "dft", "energy_above_hull_meV_per_atom": 0, "magnetic_order": "none"}, "notes_on_the_results": {"notes": ["Every transition is moved up by 1.49 eV, which makes the least direct gap 9.21 eV, as in HSE06. The band gap in HSE06 is 9.16 eV, and without phonons nothing is absorbed between the two.", "The transition across r²SCAN's least direct gap, at Γ, is weak: its Kane energy 2|p|²/m is 0.03 eV, as a mean over polarisations (0.04 across c and 0.00 along c). That is summed over the 2 transitions within about 0.03 eV of the lowest. The first transition at that point whose mean Kane energy is 1 eV or more lies 0.09 eV higher.", "The polarisations' onsets lie close together: their spread, from where one reaches 1 per μm to where all do, is 0.02 eV.", "Up to 16 eV, the mean ε₂, smoothed, has peaks of 1.6 at 12.3 eV and 2.8 at 13.5 eV."]}, "run_times": {"this_property": ["HSE06 single point with band energies (18 atoms, 32 k-points, bands at 1 k-point): 21 s on 16 vCPUs (AMD EPYC).", "r²SCAN single point with independent-particle optics, 2 runs (18 atoms, 75 k-points): 10 s (1 k-point for the optics, 51 empty bands) and 3.4 min (70 empty bands) on 4 vCPUs (AMD EPYC).", "Together these used 20 vCPU-minutes."]}}